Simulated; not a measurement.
{"formula": "C15H13CdN3O5S", "space_group": "P-1", "property": "Bader charges", "method": {"name": "r²SCAN+rVV10, with Bader's analysis of the density", "program": "our DFT code", "known_error": "In our tests on over 100 crystals, our DFT code's and VASP's mean charges of an element differed by 0.01 e in the median, and by about 0.3 e at most, in perchlorates, where our DFT code's match a calculation with all the electrons."}, "notes": ["Sites are numbered by element in the order of the structure's list, and are given only where an element's atoms differ by 0.05 e or more.", "A Bader charge is not an oxidation state: in a salt it's usually smaller, and in an alloy it also counts how the atoms share the space.", "Our own script averages the atoms' charges, and gives any maximum of the density on a bond between two like atoms of a non-metal or metalloid to those atoms.", "The remaining notes are on the crystal's structure and ground state.", "In a crystal of molecules, the gap in r²SCAN+rVV10 was typically 35 to 45% narrower than by G₀W₀ in our tests."], "values": {"mean_charges_e": {"N": -1.33, "H": 0.19, "Cd": 1.36, "C": 0.21, "O": -1.38, "S": 4.03}, "charges_of_unlike_sites_e": {"H1": 0.1, "H2": 0.09, "H3": 0.11, "H4": 0.62, "H5": 0.62, "H6": 0.11, "H7": 0.11, "H8": 0.11, "H9": 0.09, "H10": 0.1, "H11": 0.09, "H12": 0.14, "H13": 0.11, "C1": 0.53, "C2": -0.02, "C3": 0.56, "C4": 0.53, "C5": -0.01, "C6": -0.01, "C7": -0.03, "C8": -0.04, "C9": -0.02, "C10": -0.02, "C11": -0.01, "C12": 0.56, "C13": 0.55, "C14": 0.0, "C15": 0.53, "O1": -1.41, "O2": -1.43, "O3": -1.41, "O4": -1.4, "O5": -1.25}, "mean_basin_volumes_Å3": {"N": 13.3, "H": 5.3, "Cd": 15.1, "C": 10.2, "O": 17.1, "S": 3.7}}, "structure": {"cell": {"a": 8.898, "b": 10.251, "c": 10.248, "alpha": 119.89, "beta": 102.38, "gamma": 101.21}, "sites": [["N", "2i", 0.0651, 0.1391, 0.4272], ["N", "2i", 0.2532, 1.0091, 0.7677], ["N", "2i", 0.4073, 0.7982, 0.7065], ["H", "2i", 0.0695, 0.7619, 0.2383], ["H", "2i", 0.123, 0.0791, 0.1129], ["H", "2i", 0.161, 0.345, 0.9299], ["H", "2i", 0.2286, 0.6195, 0.0867], ["H", "2i", 0.247, 0.6092, 0.2347], ["H", "2i", 0.2539, 0.3459, 0.6159], ["H", "2i", 0.2509, 0.8707, 0.0358], ["H", "2i", 0.2995, 0.3667, 0.3073], ["H", "2i", 0.3527, 0.9049, 0.4353], ["H", "2i", 0.3753, 0.713, 0.9609], ["H", "2i", 0.3937, 0.5635, 0.5797], ["H", "2i", 0.4515, 0.2074, 0.6351], ["H", "2i", 0.4547, 0.4612, 0.0916], ["Cd", "2i", 0.1204, 0.732, 0.5995], ["C", "2i", 0.0114, 0.9782, 0.3217], ["C", "2i", 0.1137, 0.8914, 0.3224], ["C", "2i", 0.1629, 0.1026, 0.79], ["C", "2i", 0.2195, 0.2167, 0.5341], ["C", "2i", 0.233, 0.2678, 0.9081], ["C", "2i", 0.2551, 0.1127, 0.1635], ["C", "2i", 0.2737, 0.9729, 0.4346], ["C", "2i", 0.3286, 0.1387, 0.5429], ["C", "2i", 0.3274, -0.0034, 0.1203], ["C", "2i", 0.3535, 0.274, 0.2734], ["C", "2i", 0.4001, 0.3332, 0.9988], ["C", "2i", 0.4148, 0.0708, 0.8526], ["C", "2i", 0.4777, 0.6872, 0.6645], ["C", "2i", 0.4938, 0.2354, 0.9702], ["C", "2i", 0.4982, 0.0454, 0.1876], ["O", "2i", 0.0142, 0.7168, 0.7874], ["O", "2i", 0.0868, 0.5592, 0.8901], ["O", "2i", 0.1169, 0.5107, 0.6383], ["O", "2i", 0.1521, 0.5682, 0.355], ["O", "2i", 0.3097, 0.6435, 0.1831], ["S", "2i", 0.0181, 0.5568, 0.7457]], "relaxed_in": "r²SCAN+rVV10", "starting_structure": "a measured one from the Crystallography Open Database"}, "ground_state": {"method": "r²SCAN+rVV10", "program": "our DFT code", "energy_above_hull_meV_per_atom": 212, "magnetic_order": "none"}, "notes_on_the_results": {"notes": ["The remaining notes are on the crystal's structure and ground state.", "Its volume ends 6% smaller than in the measured structure from which it began. The calculation leaves out thermal and zero-point expansion."]}, "run_times": {"this_property": ["Our DFT code, r²SCAN+rVV10 single point with Bader charges (76 atoms, 60 k-points): 77 s on 16 vCPUs (Intel Xeon)."]}}